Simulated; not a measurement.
{"formula": "NaMn(SO4)2", "space_group": "C2/m", "property": "band gap", "method": {"name": "HSE06, without phonons or spin–orbit coupling", "program": "dft", "known_error": "In our tests on 44 magnetic insulators of 3d metals, HSE06 missed the measured gap, mostly an edge of absorption, by 0.7 eV on average, and was usually too wide."}, "notes": ["Whether the gap is direct is judged in the zone of the magnetic cell, which is twice as large as the crystal's primitive cell and folds its bands.", "Excitations within a partly filled d shell can absorb light far below this gap.", "The remaining notes are on the crystal's structure and ground state.", "r²SCAN+U can choose the wrong magnetic order, or give one to a crystal that really has none."], "structure": {"cell": {"a": 7.802, "b": 5.271, "c": 7.117, "beta": 93.98}, "sites": [["Na", "2a", 0, 0, 0], ["Mn", "2c", 0, 0, 0.5], ["S", "4i", 0.3638, 0, 0.7257], ["O", "4i", 0.2391, 0, 0.5541], ["O", "4i", 0.2819, 0, 0.9006], ["O", "8j", 0.0273, 0.2702, 0.2897]], "relaxed_in": "r²SCAN+U (U = 1.7 eV on Mn)", "starting_structure": "a calculated one, made by putting other elements into a structure from the Materials Project or the Crystallography Open Database and relaxing it with the learned potential PET-OMat"}, "values": {"band_gap_eV": 2.76, "gap_type": "indirect", "least_direct_gap_eV": 2.86, "sizes_of_the_largest_moments_within_atomic_spheres_μB": {"Mn": 3.32}}, "ground_state": {"method": "r²SCAN+U", "program": "dft", "energy_above_hull_meV_per_atom": 0, "band_gap_eV": 1.29, "magnetic_order": "antiferromagnetic"}, "run_times": {"this_property": ["HSE06 single point with band energies (24 atoms, 45 k-points, bands at 8 k-points, spin-polarised): 86 s on 16 vCPUs (AMD EPYC)."]}}